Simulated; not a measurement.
{"formula": "NaEuBO3", "space_group": "C2/m", "property": "magnetic ground state among collinear orders", "method": {"name": "r²SCAN", "program": "dft", "known_error": "On compounds whose moments are Eu's in our tests, it told rightly whether a magnet has a net moment or is an antiferromagnet in 40 of 65, gave a net moment to 25 of the 51 antiferromagnets, and gave moments to all 6 that have no magnetic order. Its competing phases and elements may have used any of our builds. Put on one zero, their energies agreed within 0.13 meV per atom in nine of ten, but about one magnetic run in fifty ended in another state."}, "notes": ["The moments are spins alone, and a site's is that within a sphere whose radius is about 0.4 of its atom's shortest bond.", "r²SCAN can make the volume of a compound of divalent Eu 5% too small.", "r²SCAN puts europium's filled 4f states too high, so the real gap may be much wider than r²SCAN's."], "caution": "Some of these results are doubtful; see the notes after them.", "structure": {"cell": {"a": 9.151, "b": 5.399, "c": 6.003, "beta": 102.47}, "sites": [["Na", "2a", 0, 0, 0], ["Na", "2c", 0, 0, 0.5], ["Eu", "4i", 0.3311, 0, 0.2661], ["B", "4i", 0.3348, 0, 0.7502], ["O", "4i", 0.2096, 0, 0.8438], ["O", "8j", 0.1027, 0.2811, 0.3028]], "relaxed_in": "r²SCAN", "starting_structure": "a calculated one from the Open Quantum Materials Database"}, "values": {"magnetic_order": "ferromagnetic", "kind_of_order_is_decided_in_this_method": false, "net_moment_μB_per_formula_unit": 7.0, "magnetisation_T": 1.13, "site_moments_μB": {"Eu": 6.78}, "list_of_orders": [{"order": "parallel spins", "energy_meV_per_magnetic_atom": 0}, {"order": "spins opposed in all of the Eu–Eu pairs at 4.20 Å, none at 4.38 Å, all at 4.90 Å, none at 5.31 Å and none at 5.40 Å", "energy_meV_per_magnetic_atom": 0.9}, {"order": "spins opposed in half of the Eu–Eu pairs at 4.20 Å, half at 4.38 Å, none at 4.90 Å, half at 5.31 Å and all at 5.40 Å", "energy_meV_per_magnetic_atom": 1.0}, {"order": "spins opposed in all of the Eu–Eu pairs at 4.20 Å, all at 4.38 Å, none at 4.90 Å, all at 5.31 Å and none at 5.40 Å", "energy_meV_per_magnetic_atom": 1.5}]}, "ground_state": {"method": "r²SCAN", "program": "dft", "energy_above_hull_meV_per_atom": 0}, "notes_on_the_results": {"notes": ["By their coarse meshes of k-points, the list's energies can be several meV off.", "Going by its formulas, the lowest mixture of competing phases holds more trivalent Eu than the crystal does. r²SCAN binds that ion too weakly, and so puts the crystal too low against that mixture.", "The magnetic order is undecided, since the lowest states are too close to rank with confidence. One of them has opposed spins and no net moment, and the values are for another. The pairs that O bridges at over 140° are Eu–O–Eu at 5.31 Å (167°) and 5.40 Å (152°).", "This is the lowest state found from 13 collinear starts. The list's distances and energies, per Eu, are from rougher runs with fewer k-points, on the structure relaxed from parallel spins. With the full k-points, and relaxed only where that promised a gain, the best other state lies 0.8 meV per Eu higher. The gap depends on the order: in r²SCAN and on the same k-points, another state, with opposed spins and no net moment, has a gap that is 0.17 eV wider. The list leaves out further states, from +1.6 up."]}}